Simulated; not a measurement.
{"formula": "BaGaPaO5", "space_group": "C2/c", "property": "electric field gradients and quadrupole couplings", "method": {"name": "r²SCAN", "program": "dft", "known_error": "In our tests on 74 crystals, 83 quadrupole couplings of various elements lay typically 10% from the measured ones, and within 25% four times in five, though small ones can be far off."}, "notes": ["The gradients are for atoms at rest. Vzz is the tensor's principal value of largest size. A coupling is the size of eQVzz/h, for the isotope's tabulated quadrupole moment Q (Stone, IAEA, INDC(NDS)-0833, 2021). A site's number counts its element's sites in the structure's order. The gradients are calculated with harder PAW data than usual, which can change the gradients at elements other than Pa by about a tenth.", "Spin–orbit coupling is left out, which can move the gradients at and beside Pa. In our tests it moved some heavy elements' by next to nothing, and Bi's in Bi₂Se₃ by over half.", "The remaining notes are on the crystal's structure and ground state.", "Few compounds of Pa have been made, so a missing competing phase is likelier than usual.", "Where empty 5f levels set the gap, that in r²SCAN can be far narrower than a hybrid functional's, and we haven't tested it against measurement.", "With spin–orbit coupling a gap in r²SCAN is usually too narrow, so it needn't be nearer the real one than the gap without."], "structure": {"cell": {"a": 7.31, "b": 9.894, "c": 7.99, "beta": 112.86}, "sites": [["Ba", "4e", 0, 0.3369, 0.25], ["Ga", "4e", 0, 0.6856, 0.25], ["Pa", "4a", 0, 0, 0], ["O", "4e", 0, 0.0746, 0.25], ["O", "8f", 0.095, 0.2045, 0.6121], ["O", "8f", 0.1911, 0.4323, 0.9035]], "relaxed_in": "r²SCAN", "starting_structure": "a calculated one from the Alexandria database"}, "values": {"sites": {"Ba": {"Vzz_1e21_V_per_m2": 20.3, "asymmetry": 0.46, "isotope": "137Ba", "quadrupole_coupling_size_MHz": 116, "highest_NQR_line_MHz": 60.0}, "Ga": {"Vzz_1e21_V_per_m2": 2.13, "asymmetry": 0.79, "isotope": "69Ga", "quadrupole_coupling_size_MHz": 8.82, "highest_NQR_line_MHz": 4.84}, "Pa": {"Vzz_1e21_V_per_m2": -29.5, "asymmetry": 0.4, "Vzz_axis": "at 41° to its shortest bond (to O)"}, "O1": {"Vzz_1e21_V_per_m2": -0.48, "asymmetry": 0.27, "isotope": "17O", "quadrupole_coupling_size_MHz": 0.298, "highest_NQR_line_MHz": 0.088}, "O2": {"Vzz_1e21_V_per_m2": 5.55, "asymmetry": 0.16, "isotope": "17O", "quadrupole_coupling_size_MHz": 3.43, "highest_NQR_line_MHz": 1.02}, "O3": {"Vzz_1e21_V_per_m2": 5.43, "asymmetry": 0.07, "isotope": "17O", "quadrupole_coupling_size_MHz": 3.36, "highest_NQR_line_MHz": 1.01}}}, "ground_state": {"method": "r²SCAN", "program": "dft", "energy_above_hull_meV_per_atom": 36, "magnetic_order": "none"}, "run_times": {"this_property": ["r²SCAN single point with electric field gradients (16 atoms, 180 k-points, 800 eV cutoff): 71 s on 16 vCPUs (Intel Xeon)."]}}